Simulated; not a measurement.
{"formula": "Cs3NaHg2Cl8", "space_group": "P-3m1", "property": "orbital make-up of the electronic states", "method": {"name": "r²SCAN+rVV10, with Löwdin's projections of the states", "program": "our DFT code", "known_error": "In our tests on 61 crystals, our DFT code and VASP agreed within 0.05 eV on a centre and 1 point on a share nine times in ten, but another choice of orbitals often changes a share by 10 to 60% of itself, and typically moves a centre by 0.1 eV, or by 0.3 for an early metal's d and 0.7 for a metal's p."}, "notes": ["Our DFT code projects the states on free atoms' orbitals, made orthogonal by Löwdin's method, and our own script averages over energy, so counts and shares are approximate.", "A shell's centre is the mean energy of the middle 80% of its filled states, over all its element's atoms, and its marks are the means around their 10% and 90% points. Its count includes its share of the bonds, so a formally empty shell has one too.", "Energies are from the valence-band top, and states are counted down to −17 eV. A shell may have gaps between its marks, so its centre is a mean and needn't be a level. Weight in a distant band can pull a mark far out, and the centre too.", "The shares of the highest filled and the lowest empty state are means over any states that are degenerate with them. Those within 0.3 eV can differ, since a flatter band nearby can outweigh that state.", "The empty d shell of Cs isn't projected on, so the other atoms' shares take in part of that weight.", "These states are calculated without spin–orbit coupling, which would split Cs 5p and Hg 5d.", "The remaining notes are on the crystal's structure and ground state.", "The gap of a halide in r²SCAN+rVV10 is typically 25 to 35% too narrow, by our tests."], "caution": "Some of these results are doubtful; see the notes after them.", "values": {"filled_shells": {"Cs 5p": {"electrons_per_atom": 6.0, "centre_eV": -6.22, "lower_mark_eV": -6.4, "upper_mark_eV": -5.9}, "Hg 5d": {"electrons_per_atom": 10.0, "centre_eV": -5.1, "lower_mark_eV": -5.4, "upper_mark_eV": -3.0}, "Cl 3p": {"electrons_per_atom": 5.7, "centre_eV": -1.11, "lower_mark_eV": -3.3, "upper_mark_eV": -0.3}}, "shares_within_0.3_eV_of_the_valence_band_top_percent": {"Cl 3p": 91, "Hg 5d": 8, "the rest": 1}, "shares_within_0.3_eV_of_the_conduction_band_bottom_percent": {"Cl 3p": 26, "Hg 5d": 1, "the rest": 74}, "shares_of_the_highest_filled_state_percent": {"Cl 3p": 92, "Hg 5d": 7, "the rest": 1}, "shares_of_the_lowest_empty_state_percent": {"Cl 3p": 22, "Hg 5d": 1, "the rest": 77}}, "structure": {"cell": {"a": 7.347, "c": 9.777}, "sites": [["Cs", "1a", 0, 0, 0], ["Cs", "2d", "1/3", "2/3", 0.392], ["Na", "1b", 0, 0, 0.5], ["Hg", "2d", "1/3", "2/3", 0.8116], ["Cl", "2d", "1/3", "2/3", 0.0562], ["Cl", "6i", 0.1612, 0.8388, 0.6814]], "relaxed_in": "r²SCAN+rVV10", "starting_structure": "a calculated one from the Alexandria database"}, "ground_state": {"method": "r²SCAN+rVV10", "program": "our DFT code", "energy_above_hull_meV_per_atom": 39, "magnetic_order": "none"}, "notes_on_the_results": {"notes": ["The highest energy at which Cs 5p holds most of the states is −5.98 eV, and the next band begins 0.55 eV above that.", "The rest of the states lies in shells that aren't named, such as most elements' outer s, or in no orbital, as between the atoms. At the conduction-band bottom it is so large that the named shells are a poor description. Most metals' empty p shells aren't projected on, so their neighbours' counts and shares take in part of that weight."]}, "run_times": {"this_property": ["Our DFT code, r²SCAN+rVV10 single point with density of states (14 atoms, 48 k-points, 486-point k-mesh for the density of states): 29 s on 16 vCPUs (Intel Xeon)."]}}